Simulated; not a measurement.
{"formula": "AgInSn", "space_group": "P1", "property": "relaxed structure and formation energy", "method": {"name": "r²SCAN", "program": "dft", "known_error": "On alloys and other crystals with few anions or none in our tests, it missed measured formation enthalpies by 0.05 eV per atom and volumes by 1.5% on average. Its competing phases and elements may have used any of our builds. Put on one zero, their energies agreed within 0.13 meV per atom in nine of ten, but about one magnetic run in fifty ended in another state."}, "notes": ["The values with spin–orbit coupling rest on a further run, with no atom moved. All the others leave it out.", "The hull is built from a list of measured and predicted phases of these elements, in the same method. Most of those were relaxed by a learned potential and then loosely by DFT, which in a few left the potential's cell as it was.", "In our tests the cohesive energies of 22 transition metals missed by 0.4 eV per atom on average, and a compound carries its elements' errors in proportion.", "The states at the Fermi level are averaged over about 0.1 eV.", "A label such as Ag1 counts that element's sites, in the structure's order.", "The formation energy is relative to fcc Ag, tetragonal In and grey Sn.", "r²SCAN puts grey tin, the reference for Sn, about 0.1 eV per atom too far below white tin, the metal (against the real difference in Mehl et al., arXiv:2010.07168). So a metal's formation energy can be about 0.1 eV too high for each Sn atom, as our fit to measured intermetallics also finds, with a wide scatter. That changes its energy above the hull only where elemental Sn is a competing phase."], "structure": {"cell": {"a": 4.403, "b": 5.326, "c": 7.125, "alpha": 78.39, "beta": 72.03, "gamma": 65.83}, "sites": [["Ag", "1a", 0, 0, 0], ["Ag", "1a", 0.3001, 0.7628, 0.6355], ["In", "1a", 0.321, 0.1036, 0.2551], ["In", "1a", 0.5605, 0.1805, 0.6971], ["Sn", "1a", 0.7372, 0.5927, 0.9328], ["Sn", "1a", 0.975, 0.6673, 0.38]], "relaxed_in": "r²SCAN", "before_relaxation": {"source": "a calculated one from the Alexandria database", "space_group": "P1", "cell": {"a": 4.334, "b": 5.487, "c": 7.091, "alpha": 76.64, "beta": 72.91, "gamma": 67.24}, "sites": [["Ag", "1a", 0, 0, 0], ["Ag", "1a", 0.2855, 0.7705, 0.6438], ["In", "1a", 0.3136, 0.123, 0.256], ["In", "1a", 0.5531, 0.1919, 0.6928], ["Sn", "1a", 0.7247, 0.584, 0.9521], ["Sn", "1a", 0.967, 0.6615, 0.3864]]}}, "values": {"formation_energy_eV_per_atom": 0.055, "energy_above_hull_meV_per_atom": 96, "cohesive_energy_eV_per_atom": 2.79, "band_gap_eV": 0.0, "states_at_fermi_level_per_eV_per_atom": 0.33, "unenhanced_sommerfeld_coefficient_mJ_per_K2_per_mol_of_atoms": 0.77, "density_g_per_cm3": 7.85, "volume_Å3_per_atom": 24.08, "magnetic_order": "none", "formation_energy_with_spin_orbit_eV_per_atom": 0.056, "band_gap_with_spin_orbit_eV": 0.0, "states_at_fermi_level_with_spin_orbit_per_eV_per_atom": 0.33, "dimensions_of_bonding": 3, "is_polar": true, "nearest_neighbours_Å": {"Ag–Ag": 2.81, "Ag–In": 2.82, "Ag–Sn": 2.86}, "neighbours": {"Ag1": "1 Ag at 2.81 Å, 4 In (2 at 2.87, 1 at 3.08 and 1 at 3.09 Å) and 4 Sn at 2.88 to 3.03 Å", "Ag2": "1 Ag at 2.81 Å, 4 In at 2.82 to 3.05 Å and 4 Sn (2 at 2.86 and 2 at 3.05 Å)", "In1": "3 Ag (2 at 2.87 and 1 at 2.94 Å) and 4 Sn (1 at 2.94, 2 at 3.12 and 1 at 3.45 Å)", "In2": "5 Ag at 2.82 to 3.09 Å and 4 Sn at 3.15 to 3.46 Å", "Sn1": "5 Ag at 2.88 to 3.05 Å and 4 In (1 at 3.15, 2 at 3.45 and 1 at 3.46 Å)", "Sn2": "3 Ag (2 at 2.86 and 1 at 2.92 Å) and 4 In (1 at 2.94, 2 at 3.12 and 1 at 3.43 Å)"}, "shortest_distances_of_other_pairs_Å": {"Sn–Sn": 3.73, "In–In": 3.76}, "lowest_mixture_of_other_formulas": [{"formula": "AgIn2", "space_group": "Fm-3m", "share_of_atoms": 0.4, "formation_energy_eV_per_atom": -0.066, "structure_is_by_analogy": true}, {"formula": "Sn", "share_of_atoms": 0.333}, {"formula": "Ag3In", "space_group": "Pmmn", "share_of_atoms": 0.267, "formation_energy_eV_per_atom": -0.054, "structure_is_by_analogy": true}], "energy_above_that_mixture_meV_per_atom": 96}, "notes_on_the_results": {"notes": ["DFT reaches this structure both by itself and after a learned potential has taken the relaxation's first steps. No distortion of lower symmetry was looked for, except any that an order of spins or orbitals brings, so the crystal may be unstable against one.", "The crystal's structure is within 0.1 Å of space group Cm.", "Another structure of this formula, one from Alexandria in space group Ima2, lies 7 meV per atom below the crystal. That structure has a formation energy of 0.048 eV per atom and 23.0 Å³ per atom, and is listed with 6 atoms in its primitive cell. On its own mesh of k-points, that structure's gap is zero in r²SCAN.", "The AgIn₂ in the mixture lies 19 meV per atom below a measured form, which is in space group I4/mcm (COD 1509415).", "No lower state came from starting with parallel spins."]}, "run_times": {"relaxation_and_ground_state": ["The learned potential PET-MAD, first guess at the structure, which DFT may not use (6 atoms): 9 s on 4 vCPUs (AMD EPYC).", "r²SCAN single point, 3 runs (6 atoms): from 16 s (72 k-points, spin-polarised) to 47 s (256 k-points, light settings) on 4 vCPUs (Intel Xeon), summing to 80 s.", "r²SCAN single point, 2 runs (6 atoms, 256 k-points, spin-polarised, light settings): 10 to 13 s each on 16 vCPUs (Intel Xeon).", "r²SCAN relaxation, 3 runs (6 atoms): from 16 s (96 k-points, 7 steps) to 49 s (660 k-points, 8 steps) on 16 vCPUs (Intel Xeon), summing to 1.8 min.", "r²SCAN single point with band energies (6 atoms, 360 k-points, bands at 859 k-points): 31 s on 16 vCPUs (Intel Xeon).", "r²SCAN single point with density of states (6 atoms, 140 k-points, 1,120-point k-mesh for the density of states): 14 s on 16 vCPUs (Intel Xeon).", "r²SCAN+SOC single point with density of states (6 atoms, 140 k-points, 1,120-point k-mesh for the density of states): 71 s on 16 vCPUs (Intel Xeon).", "Together these used 72 vCPU-minutes."]}}